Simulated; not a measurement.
{"formula": "HfGe", "space_group": "Pnma", "property": "orbital make-up of the electronic states", "method": {"name": "r²SCAN, with Löwdin's projections of the states", "program": "our DFT code", "known_error": "In our tests on 61 crystals, our DFT code and VASP agreed within 0.05 eV on a centre and 1 point on a share nine times in ten, but another choice of orbitals often changes a share by 10 to 60% of itself, and typically moves a centre by 0.1 eV, or by 0.3 for an early metal's d and 0.7 for a metal's p."}, "notes": ["Our DFT code projects the states on free atoms' orbitals, made orthogonal by Löwdin's method, and our own script averages over energy, so counts and shares are approximate.", "A shell's centre is the mean energy of the middle 80% of its filled states, over all its element's atoms, and its marks are the means around their 10% and 90% points. Its count includes its share of the bonds, so a formally empty shell has one too.", "Energies are from the Fermi level, and states are counted down to −17 eV. A shell may have gaps between its marks, so its centre is a mean and needn't be a level. Weight in a distant band can pull a mark far out, and the centre too.", "Densities of states are of both spins, and are converged to about 5%, except beside narrow peaks and in dips. Those at the Fermi level are averaged over about 0.1 eV, so beside a steep edge they take in its tail.", "The rest of the states lies in shells that aren't named, such as most elements' outer s, or in no orbital, as between the atoms. Most metals' empty p shells aren't projected on, so their neighbours' counts and shares take in part of that weight.", "These states are calculated without spin–orbit coupling, which would split Hf 5d."], "values": {"filled_shells": {"Hf 5d": {"electrons_per_atom": 3.2, "centre_eV": -2.82, "lower_mark_eV": -7.8, "upper_mark_eV": -0.7}, "Ge 4s": {"electrons_per_atom": 1.2, "centre_eV": -9.81, "lower_mark_eV": -12.1, "upper_mark_eV": -5.7}, "Ge 4p": {"electrons_per_atom": 2.9, "centre_eV": -3.99, "lower_mark_eV": -7.7, "upper_mark_eV": -1.7}}, "states_at_the_fermi_level_per_eV_per_atom": 0.17, "mean_states_per_eV_per_atom_in_ranges_from_the_fermi_level": {"−1.5 to 0 eV": 0.37, "−0.3 to 0 eV": 0.15, "0 to 0.3 eV": 0.26, "0 to 1.5 eV": 0.47}, "shares_at_the_fermi_level_percent": {"Hf 5d": 75, "Ge 4p": 16, "Ge 4s": 4, "the rest": 5}, "states_at_the_fermi_level_per_eV_per_atom_of_its_element": {"Hf 5d": 0.25, "Ge 4s": 0.013, "Ge 4p": 0.055}}, "structure": {"cell": {"a": 6.962, "b": 3.914, "c": 5.33}, "sites": [["Hf", "4c", 0.1776, 0.25, 0.1346], ["Ge", "4c", 0.0484, 0.25, 0.6567]], "relaxed_in": "r²SCAN", "starting_structure": "a calculated one, made by putting other elements into a structure from the Materials Project or the Crystallography Open Database and relaxing it with the learned potential PET-OMat"}, "ground_state": {"method": "r²SCAN", "program": "our DFT code", "energy_above_hull_meV_per_atom": 2, "magnetic_order": "none"}, "notes_on_the_results": {"notes": ["Within 1.5 eV of the Fermi level the density of states, per eV and atom and averaged over about 0.1 eV, is highest (0.71) at the upper end of that range. Within 1.5 eV of the Fermi level it is lowest (0.12) at −0.10 eV."]}, "run_times": {"this_property": ["Our DFT code, r²SCAN single point with density of states (8 atoms, 315 k-points, 2,210-point k-mesh for the density of states): 27 s on 16 vCPUs (AMD EPYC)."]}}